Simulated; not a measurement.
{"material": "amorphous Zr₀.₆La₀.₄O₁.₈ on Si", "family": "amorphous insulators on silicon, germanium and other cubic channels", "design": {"channel": "Si", "host": "Zr", "guest": "La", "share": 0.4, "nitrogen": 0}, "what": "one periodic stack of amorphous Zr₀.₆La₀.₄O₁.₈ and Si(001), with two interfaces", "formula": "La16Zr24O88Si88", "method": "A stack is periodic, with two abrupt interfaces on Si(001), and has no native oxide, interlayer, hydrogen or fixed charge. The insulator has just enough extra anions to take the electrons of the faces' cut bonds. The insulator was melted and quenched between the faces by the learned potential PET-MAD, with every mass set to 25 u, under restraints that keep the channel whole, its back bonds free of anions, the anions apart and the film unpolarised. Then r²SCAN relaxed it for up to about eight steps at one k-point, with the channel's inner planes held, and lined up the two sides by the potentials at their atoms. The insulator's edges are medians over 6 cells of the glass alone, which PET-MAD quenched and r²SCAN relaxed. They are from PBE0 with 1/ε∞ of exact exchange, in one snapshot of PET-MAD's zero-point and 300 K vibrations. The channel's edges are HSE06's at r²SCAN's lattice, with the valence edge raised as spin–orbit coupling raises r²SCAN's. The code is our DFT code, but for the channel's lattice and spin–orbit shift and the glass's ε∞, which are VASP's.", "check_against_measurements": {"summary": "This method failed its check, against internal photoemission from one group on 12 channels and photoemission from seven groups on silicon. Between channels, a change in the insulator's conduction edge over the channel's valence edge was 0.68 eV off (root mean square), where 0.5 was allowed and predicting no change gives 0.70. A change of insulator was 0.69 eV off for electrons, against 0.64, and 0.87 for holes, against 0.92. Without silica, both were about twice as far off as predicting no change. Against internal photoemission, the conduction edges of insulators other than silica lay 0.5 eV too low on silicon, on average, and 0.5 eV too high on germanium. Barriers for holes were 0.7 eV too high on average, and Al₂O₃'s and HfO₂'s on silicon 0.9 to 2.3 eV too high. Nine of the alloy channels weren't compared, SiGe among them. The channel's gap, which the barrier for electrons subtracts, is unchecked, as are the density, the permittivity and the bonds.", "properties": {}}, "caveats": ["The potential feels no long-range field, and it sets where the ions near the interface end up, and so the interface's dipole. Melting eight pairs again in r²SCAN moved their mean barriers by up to 0.7 eV, and the standard errors leave that out.", "A stack has a gap if r²SCAN gives it over 0.3 eV at its one k-point. The others are averaged in, and the mean is unsound if they are the majority.", "By our own rule, a cell is partly crystallised if its cations' strongest Bragg peak is over half a perfect crystal's. Glassy ones have 0.15 to 0.4 of it, and some lie between.", "The hybrid's gaps of these glasses can miss those of real films by about 2 eV either way. Silica's is 9.9 eV against a measured 8.9 (Afanas'ev and Stesmans, 2000)."], "why_null": "On silicon, melts by this potential put the conduction edges of Al₂O₃, AlN and ZrO₂ 0.9 to 1.7 eV below those from internal photoemission, so such melts' barriers are left null where the cations are mostly Al or mostly Zr.", "against_photoemission": "This very pair wasn't compared. In the check's ZrO₂ on Si, the insulator's conduction edge over the channel's valence edge is 0.57 eV below the median of 3 series of measurements (whose values span 1.0 eV), and the barrier for holes is 0.30 eV above the median of 3 series of measurements (whose values span 0.6 eV). This design may miss by another amount.", "this_stack": {"electron_barrier_ev": null, "hole_barrier_ev": null, "r2scan_gap_at_one_k_point_ev": 1.21}, "mean_of_all_stacks": {"electron_barrier_ev": null, "hole_barrier_ev": null, "percent_with_a_gap": 100.0}, "partly_crystallised": false, "strongest_bragg_peak_of_the_cations": 0.475, "mean_atom_of_the_channel_faces": {"bonds_to_insulator_anions": 2.062, "bonds_to_insulator_cations": 0.0, "bonds_along_the_face": 0.0, "share_with_under_four_bonds": 0.0}, "largest_force_left_ev_angstrom": 0.166, "quench_ps": 13.8, "structure_from_learned_potential": {"lattice_angstrom": [[10.88, 0.0, 0.0], [0.0, 10.88, 0.0], [0.0, 0.0, 30.996]], "sites_fractional": [["Si", 0.0191, 0.0037, 0.4402], ["Si", 0.2105, 0.2257, 0.4466], ["Si", 0.9618, 0.4906, 0.4362], ["Si", 0.2587, 0.7761, 0.4403], ["Si", 0.4715, 0.9753, 0.439], ["Si", 0.7693, 0.2703, 0.4419], ["Si", 0.5213, 0.5163, 0.4398], ["Si", 0.7277, 0.7294, 0.4315], ["Si", 0.118, 0.3758, 0.4002], ["Si", 0.3642, 0.1272, 0.3991], ["Si", 0.1266, 0.8773, 0.3923], ["Si", 0.3682, 0.6233, 0.3995], ["Si", 0.6228, 0.3698, 0.3958], ["Si", 0.8725, 0.1196, 0.3994], ["Si", 0.6145, 0.8751, 0.3935], ["Si", 0.8663, 0.623, 0.3882], ["Si", 0.9976, 0.2475, 0.3535], ["Si", 0.2511, 0.003, 0.3504], ["Si", 0.0003, 0.7504, 0.3499], ["Si", 0.2467, 0.4968, 0.3542], ["Si", 0.4948, 0.2463, 0.353], ["Si", 0.7482, 0.0003, 0.3525], ["Si", 0.4928, 0.7443, 0.3514], ["Si", 0.7423, 0.493, 0.3486], ["Si", 0.125, 0.125, 0.3071], ["Si", 0.375, 0.375, 0.3071], ["Si", 0.125, 0.625, 0.3071], ["Si", 0.375, 0.875, 0.3071], ["Si", 0.625, 0.125, 0.3071], ["Si", 0.875, 0.375, 0.3071], ["Si", 0.625, 0.625, 0.3071], ["Si", 0.875, 0.875, 0.3071], ["Si", 0.0, 0.0, 0.2633], ["Si", 0.25, 0.25, 0.2633], ["Si", 0.0, 0.5, 0.2633], ["Si", 0.25, 0.75, 0.2633], ["Si", 0.5, 0.0, 0.2633], ["Si", 0.75, 0.25, 0.2633], ["Si", 0.5, 0.5, 0.2633], ["Si", 0.75, 0.75, 0.2633], ["Si", 0.125, 0.375, 0.2194], ["Si", 0.375, 0.125, 0.2194], ["Si", 0.125, 0.875, 0.2194], ["Si", 0.375, 0.625, 0.2194], ["Si", 0.625, 0.375, 0.2194], ["Si", 0.875, 0.125, 0.2194], ["Si", 0.625, 0.875, 0.2194], ["Si", 0.875, 0.625, 0.2194], ["Si", 0.0, 0.25, 0.1755], ["Si", 0.25, 0.0, 0.1755], ["Si", 0.0, 0.75, 0.1755], ["Si", 0.25, 0.5, 0.1755], ["Si", 0.5, 0.25, 0.1755], ["Si", 0.75, 0.0, 0.1755], ["Si", 0.5, 0.75, 0.1755], ["Si", 0.75, 0.5, 0.1755], ["Si", 0.125, 0.125, 0.1316], ["Si", 0.375, 0.375, 0.1316], ["Si", 0.125, 0.625, 0.1316], ["Si", 0.375, 0.875, 0.1316], ["Si", 0.625, 0.125, 0.1316], ["Si", 0.875, 0.375, 0.1316], ["Si", 0.625, 0.625, 0.1316], ["Si", 0.875, 0.875, 0.1316], ["Si", 0.0076, 0.9943, 0.0854], ["Si", 0.248, 0.2502, 0.0874], ["Si", 0.0028, 0.4989, 0.0868], ["Si", 0.2471, 0.7502, 0.0865], ["Si", 0.502, 0.0016, 0.0861], ["Si", 0.7547, 0.2447, 0.0859], ["Si", 0.5074, 0.4959, 0.0889], ["Si", 0.7454, 0.7551, 0.0887], ["Si", 0.1293, 0.3749, 0.0409], ["Si", 0.367, 0.1211, 0.0429], ["Si", 0.1256, 0.8657, 0.0365], ["Si", 0.3816, 0.6225, 0.048], ["Si", 0.6264, 0.3699, 0.0429], ["Si", 0.8915, 0.1263, 0.0413], ["Si", 0.632, 0.8795, 0.0407], ["Si", 0.8696, 0.6283, 0.0481], ["Si", 0.0327, 0.2324, 0.9941], ["Si", 0.2552, 0.9939, 0.993], ["Si", 0.9715, 0.7491, 0.9972], ["Si", 0.283, 0.4837, 0.0031], ["Si", 0.4753, 0.2663, 0.0021], ["Si", 0.7933, 0.9824, 0.9974], ["Si", 0.4738, 0.7671, 0.0031], ["Si", 0.7651, 0.4923, 0.0039], ["O", 0.2518, 0.2649, 0.8885], ["Zr", 0.7086, 0.5306, 0.6336], ["O", 0.8241, 0.5017, 0.5788], ["O", 0.7206, 0.5586, 0.9587], ["O", 0.0339, 0.0606, 0.7866], ["O", 0.1376, 0.1198, 0.9834], ["O", 0.3148, 0.4826, 0.8751], ["La", 0.9045, 0.8697, 0.6146], ["Zr", 0.6355, 0.6561, 0.9086], ["O", 0.2392, 0.5659, 0.9624], ["Zr", 0.2276, 0.9937, 0.6492], ["O", 0.5159, 0.7248, 0.9547], ["Zr", 0.9051, 0.4914, 0.9235], ["O", 0.5639, 0.2364, 0.6497], ["Zr", 0.767, 0.8241, 0.7562], ["O", 0.5804, 0.4821, 0.5875], ["Zr", 0.6149, 0.1517, 0.7984], ["O", 0.2932, 0.8349, 0.6791], ["La", 0.7277, 0.4652, 0.8252], ["La", 0.4932, 0.2467, 0.5058], ["Zr", 0.9727, 0.2478, 0.7827], ["O", 0.1646, 0.587, 0.7037], ["O", 0.8036, 0.9759, 0.7128], ["La", 0.8356, 0.173, 0.8893], ["O", 0.2627, 0.4973, 0.7979], ["Zr", 0.6368, 0.8854, 0.8442], ["O", 0.3711, 0.8707, 0.4563], ["O", 0.7593, 0.6349, 0.763], ["O", 0.1935, 0.2666, 0.787], ["O", 0.8823, 0.8663, 0.98], ["O", 0.5573, 0.4864, 0.7849], ["O", 0.8684, 0.3809, 0.4513], ["La", 0.4186, 0.2078, 0.7118], ["O", 0.9475, 0.1791, 0.7208], ["O", 0.987, 0.0277, 0.9012], ["O", 0.5812, 0.7085, 0.8413], ["La", 0.4042, 0.4392, 0.6276], ["O", 0.2097, 0.0256, 0.7254], ["Zr", 0.1744, 0.3776, 0.8441], ["O", 0.5475, 0.7734, 0.5534], ["O", 0.8323, 0.1847, 0.6419], ["O", 0.8123, 0.847, 0.8212], ["O", 0.6166, 0.7738, 0.7162], ["O", 0.514, 0.0096, 0.6839], ["O", 0.6974, 0.8377, 0.9059], ["O", 0.0075, 0.6603, 0.6404], ["O", 0.0212, 0.2648, 0.8489], ["O", 0.4674, 0.9362, 0.8764], ["Zr", 0.4287, 0.5859, 0.8223], ["Zr", 0.0157, 0.2404, 0.6616], ["La", 0.6682, 0.6118, 0.5323], ["O", 0.2568, 0.2655, 0.4948], ["O", 0.4357, 0.6754, 0.7643], ["O", 0.8822, 0.4157, 0.9844], ["Zr", 0.9994, 0.9893, 0.7267], ["O", 0.3825, 0.3794, 0.9835], ["La", 0.4593, 0.3308, 0.8976], ["O", 0.7193, 0.2312, 0.489], ["O", 0.3436, 0.7054, 0.8671], ["O", 0.7376, 0.4921, 0.6959], ["O", 0.6343, 0.1879, 0.7344], ["O", 0.3799, 0.8822, 0.9921], ["O", 0.9884, 0.9176, 0.4811], ["O", 0.381, 0.9506, 0.5999], ["O", 0.7437, 0.0533, 0.9549], ["La", 0.5405, 0.9841, 0.9429], ["O", 0.3803, 0.2516, 0.5725], ["O", 0.1893, 0.7482, 0.4857], ["Zr", 0.4875, 0.1105, 0.6097], ["O", 0.5197, 0.2017, 0.957], ["O", 0.7363, 0.7077, 0.6293], ["O", 0.0799, 0.6575, 0.5554], ["O", 0.4197, 0.1082, 0.7808], ["La", 0.5412, 0.8076, 0.6388], ["O", 0.9765, 0.5783, 0.4778], ["Zr", 0.5876, 0.5881, 0.7295], ["O", 0.6725, 0.0689, 0.8572], ["Zr", 0.6967, 0.102, 0.6788], ["O", 0.5581, 0.5103, 0.8776], ["O", 0.0118, 0.2641, 0.9419], ["O", 0.9886, 0.6685, 0.9522], ["Zr", 0.1854, 0.2791, 0.563], ["O", 0.7829, 0.7722, 0.4776], ["O", 0.5021, 0.4661, 0.4887], ["La", 0.4273, 0.8816, 0.7435], ["O", 0.288, 0.8929, 0.8031], ["O", 0.6025, 0.1439, 0.5583], ["O", 0.7969, 0.2459, 0.8048], ["O", 0.0394, 0.007, 0.6638], ["O", 0.619, 0.9457, 0.7816], ["O", 0.1973, 0.432, 0.5967], ["Zr", 0.2162, 0.4362, 0.7366], ["O", 0.9499, 0.8055, 0.7348], ["Zr", 0.2067, 0.6193, 0.9031], ["Zr", 0.1907, 0.7015, 0.6506], ["O", 0.2707, 0.0023, 0.9376], ["O", 0.1381, 0.7909, 0.8915], ["O", 0.3286, 0.1454, 0.6482], ["O", 0.8581, 0.0316, 0.5613], ["O", 0.1616, 0.3005, 0.6965], ["O", 0.537, 0.586, 0.6642], ["O", 0.5577, 0.2862, 0.8353], ["O", 0.7977, 0.3781, 0.8925], ["Zr", 0.9836, 0.742, 0.5066], ["O", 0.0138, 0.3482, 0.5508], ["O", 0.9648, 0.4129, 0.647], ["O", 0.8139, 0.6182, 0.8839], ["O", 0.6601, 0.9842, 0.6211], ["O", 0.0675, 0.5067, 0.8827], ["O", 0.2041, 0.0517, 0.8557], ["Zr", 0.1377, 0.1292, 0.9123], ["O", 0.0105, 0.4252, 0.764], ["O", 0.153, 0.8542, 0.6089], ["O", 0.5307, 0.0323, 0.4823], ["O", 0.3256, 0.6532, 0.6111], ["O", 0.8542, 0.7723, 0.5523], ["O", 0.1104, 0.17, 0.607], ["La", 0.9227, 0.8235, 0.8911], ["Zr", 0.0103, 0.5107, 0.5887], ["La", 0.9364, 0.5734, 0.7124], ["O", 0.384, 0.4225, 0.7092], ["La", 0.8225, 0.2306, 0.5662], ["O", 0.1115, 0.1154, 0.456], ["Zr", 0.2288, 0.076, 0.7908], ["La", 0.6913, 0.9462, 0.5306], ["O", 0.6272, 0.624, 0.4494], ["Zr", 0.2902, 0.8877, 0.8674], ["La", 0.3048, 0.7887, 0.5531]]}, "structure_after_r2scan": {"lattice_angstrom": [[10.88, 0.0, 0.0], [0.0, 10.88, 0.0], [0.0, 0.0, 30.996]], "sites_fractional": [["Si", 0.0216, 0.0129, 0.4387], ["Si", 0.2181, 0.2284, 0.4462], ["Si", 0.9657, 0.4944, 0.4363], ["Si", 0.2617, 0.7821, 0.4407], ["Si", 0.4741, 0.9796, 0.4379], ["Si", 0.7755, 0.273, 0.4431], ["Si", 0.5238, 0.5187, 0.4401], ["Si", 0.7293, 0.73, 0.429], ["Si", 0.1215, 0.3781, 0.4009], ["Si", 0.3654, 0.1284, 0.3981], ["Si", 0.1272, 0.8793, 0.3926], ["Si", 0.3688, 0.6254, 0.4006], ["Si", 0.6243, 0.3699, 0.3971], ["Si", 0.8746, 0.1253, 0.3986], ["Si", 0.6161, 0.8782, 0.3927], ["Si", 0.8688, 0.6221, 0.3873], ["Si", 0.0006, 0.2509, 0.3532], ["Si", 0.2515, 0.0035, 0.3499], ["Si", 0.0016, 0.7514, 0.3498], ["Si", 0.2484, 0.4989, 0.3541], ["Si", 0.4969, 0.2475, 0.3527], ["Si", 0.7502, 0.0025, 0.352], ["Si", 0.4935, 0.7451, 0.3514], ["Si", 0.7427, 0.4924, 0.3487], ["Si", 0.125, 0.125, 0.3071], ["Si", 0.375, 0.375, 0.3071], ["Si", 0.125, 0.625, 0.3071], ["Si", 0.375, 0.875, 0.3071], ["Si", 0.625, 0.125, 0.3071], ["Si", 0.875, 0.375, 0.3071], ["Si", 0.625, 0.625, 0.3071], ["Si", 0.875, 0.875, 0.3071], ["Si", 0.0, 0.0, 0.2633], ["Si", 0.25, 0.25, 0.2633], ["Si", 0.0, 0.5, 0.2633], ["Si", 0.25, 0.75, 0.2633], ["Si", 0.5, 0.0, 0.2633], ["Si", 0.75, 0.25, 0.2633], ["Si", 0.5, 0.5, 0.2633], ["Si", 0.75, 0.75, 0.2633], ["Si", 0.125, 0.375, 0.2194], ["Si", 0.375, 0.125, 0.2194], ["Si", 0.125, 0.875, 0.2194], ["Si", 0.375, 0.625, 0.2194], ["Si", 0.625, 0.375, 0.2194], ["Si", 0.875, 0.125, 0.2194], ["Si", 0.625, 0.875, 0.2194], ["Si", 0.875, 0.625, 0.2194], ["Si", 0.0, 0.25, 0.1755], ["Si", 0.25, 0.0, 0.1755], ["Si", 0.0, 0.75, 0.1755], ["Si", 0.25, 0.5, 0.1755], ["Si", 0.5, 0.25, 0.1755], ["Si", 0.75, 0.0, 0.1755], ["Si", 0.5, 0.75, 0.1755], ["Si", 0.75, 0.5, 0.1755], ["Si", 0.125, 0.125, 0.1316], ["Si", 0.375, 0.375, 0.1316], ["Si", 0.125, 0.625, 0.1316], ["Si", 0.375, 0.875, 0.1316], ["Si", 0.625, 0.125, 0.1316], ["Si", 0.875, 0.375, 0.1316], ["Si", 0.625, 0.625, 0.1316], ["Si", 0.875, 0.875, 0.1316], ["Si", 0.0085, 0.9936, 0.0856], ["Si", 0.2489, 0.2494, 0.0875], ["Si", 0.0033, 0.4979, 0.0872], ["Si", 0.2484, 0.7495, 0.0867], ["Si", 0.503, 0.0003, 0.0863], ["Si", 0.7556, 0.2445, 0.0862], ["Si", 0.5082, 0.4954, 0.0891], ["Si", 0.7466, 0.7543, 0.0891], ["Si", 0.1292, 0.3747, 0.0411], ["Si", 0.3681, 0.1194, 0.0434], ["Si", 0.1279, 0.8655, 0.0367], ["Si", 0.3831, 0.6224, 0.0481], ["Si", 0.6278, 0.3697, 0.0432], ["Si", 0.8913, 0.1258, 0.0417], ["Si", 0.6328, 0.8779, 0.0411], ["Si", 0.8709, 0.6277, 0.0489], ["Si", 0.0348, 0.2294, 0.9951], ["Si", 0.2579, 0.9934, 0.993], ["Si", 0.9724, 0.749, 0.9983], ["Si", 0.2847, 0.4825, 0.0039], ["Si", 0.4772, 0.2645, 0.0033], ["Si", 0.7932, 0.9812, 0.9983], ["Si", 0.4768, 0.7662, 0.003], ["Si", 0.7671, 0.4925, 0.0046], ["O", 0.2555, 0.2615, 0.8883], ["Zr", 0.7434, 0.5337, 0.632], ["O", 0.8403, 0.539, 0.5698], ["O", 0.7233, 0.5563, 0.9589], ["O", 0.0323, 0.0614, 0.7851], ["O", 0.1396, 0.1184, 0.9837], ["O", 0.32, 0.4784, 0.8757], ["La", 0.935, 0.8512, 0.611], ["Zr", 0.6407, 0.655, 0.9086], ["O", 0.2412, 0.5629, 0.9627], ["Zr", 0.2548, 0.988, 0.6576], ["O", 0.5191, 0.7216, 0.9547], ["Zr", 0.9114, 0.4911, 0.925], ["O", 0.5569, 0.2394, 0.6531], ["Zr", 0.7727, 0.8403, 0.7559], ["O", 0.6113, 0.4795, 0.5885], ["Zr", 0.6084, 0.1539, 0.8003], ["O", 0.3179, 0.8134, 0.6827], ["La", 0.7576, 0.4743, 0.8232], ["La", 0.504, 0.2514, 0.5075], ["Zr", 0.9667, 0.2504, 0.7843], ["O", 0.1746, 0.6093, 0.7129], ["O", 0.8045, 0.9903, 0.714], ["La", 0.835, 0.1715, 0.8903], ["O", 0.2707, 0.494, 0.7993], ["Zr", 0.6413, 0.8875, 0.8455], ["O", 0.375, 0.8755, 0.4567], ["O", 0.7727, 0.6508, 0.764], ["O", 0.1862, 0.2714, 0.7834], ["O", 0.8835, 0.8662, 0.9814], ["O", 0.584, 0.4879, 0.7834], ["O", 0.869, 0.3885, 0.4532], ["La", 0.4144, 0.2055, 0.7134], ["O", 0.9451, 0.1893, 0.7211], ["O", 0.9872, 0.0266, 0.9025], ["O", 0.587, 0.7105, 0.8421], ["La", 0.4277, 0.4435, 0.626], ["O", 0.2118, 0.0209, 0.7267], ["Zr", 0.177, 0.3742, 0.8443], ["O", 0.549, 0.7836, 0.5552], ["O", 0.8329, 0.1983, 0.643], ["O", 0.8178, 0.8577, 0.8221], ["O", 0.6246, 0.7845, 0.7164], ["O", 0.447, 0.0095, 0.6833], ["O", 0.7022, 0.8372, 0.9065], ["O", 0.0243, 0.6466, 0.6424], ["O", 0.0283, 0.2533, 0.8503], ["O", 0.4674, 0.9267, 0.8764], ["Zr", 0.4441, 0.5789, 0.8228], ["Zr", 0.0113, 0.2511, 0.6598], ["La", 0.6727, 0.6255, 0.5322], ["O", 0.2686, 0.2663, 0.4943], ["O", 0.448, 0.6662, 0.7647], ["O", 0.8856, 0.4163, 0.9857], ["Zr", 0.0019, 0.0021, 0.7236], ["O", 0.3836, 0.3769, 0.985], ["La", 0.4636, 0.3297, 0.8984], ["O", 0.7342, 0.2256, 0.4909], ["O", 0.3467, 0.7003, 0.864], ["O", 0.7639, 0.5037, 0.6966], ["O", 0.6251, 0.1845, 0.7357], ["O", 0.3837, 0.8823, 0.992], ["O", 0.9805, 0.9343, 0.4807], ["O", 0.3805, 0.9571, 0.6004], ["O", 0.7442, 0.0521, 0.9557], ["La", 0.5413, 0.9852, 0.9415], ["O", 0.3891, 0.2675, 0.573], ["O", 0.1896, 0.7599, 0.4863], ["Zr", 0.4814, 0.1174, 0.6111], ["O", 0.5239, 0.2017, 0.9582], ["O", 0.754, 0.7144, 0.6292], ["O", 0.0679, 0.6979, 0.558], ["O", 0.413, 0.1038, 0.7816], ["La", 0.5469, 0.8041, 0.639], ["O", 0.9881, 0.588, 0.4763], ["Zr", 0.6101, 0.5964, 0.7297], ["O", 0.6582, 0.0739, 0.8618], ["Zr", 0.7057, 0.1203, 0.6787], ["O", 0.5659, 0.5095, 0.877], ["O", 0.0129, 0.2629, 0.9431], ["O", 0.9894, 0.6686, 0.9535], ["Zr", 0.1937, 0.2969, 0.5624], ["O", 0.7902, 0.7732, 0.4741], ["O", 0.5079, 0.4705, 0.4896], ["La", 0.4253, 0.8766, 0.747], ["O", 0.2779, 0.8909, 0.8028], ["O", 0.5985, 0.137, 0.5603], ["O", 0.7923, 0.2386, 0.808], ["O", 0.057, 0.0375, 0.6627], ["O", 0.6206, 0.9506, 0.7834], ["O", 0.2038, 0.4471, 0.5989], ["Zr", 0.2289, 0.4502, 0.7371], ["O", 0.952, 0.817, 0.7307], ["Zr", 0.2147, 0.6144, 0.9027], ["Zr", 0.2084, 0.6922, 0.6532], ["O", 0.2731, 0.0024, 0.9381], ["O", 0.1424, 0.7854, 0.8919], ["O", 0.3048, 0.1642, 0.6455], ["O", 0.8628, 0.0412, 0.5659], ["O", 0.1086, 0.3614, 0.6988], ["O", 0.5598, 0.5836, 0.665], ["O", 0.5297, 0.2849, 0.8322], ["O", 0.8075, 0.3787, 0.8919], ["Zr", 0.9811, 0.7558, 0.5028], ["O", 0.0389, 0.3805, 0.5408], ["O", 0.9314, 0.4094, 0.6304], ["O", 0.8217, 0.6192, 0.8847], ["O", 0.6412, 0.0033, 0.6332], ["O", 0.0731, 0.5024, 0.8837], ["O", 0.2046, 0.0474, 0.8566], ["Zr", 0.1383, 0.1294, 0.9123], ["O", 0.9676, 0.4362, 0.7805], ["O", 0.1646, 0.8502, 0.6193], ["O", 0.5361, 0.0417, 0.4798], ["O", 0.3448, 0.658, 0.6105], ["O", 0.847, 0.7945, 0.5485], ["O", 0.0749, 0.2041, 0.5978], ["La", 0.928, 0.8231, 0.8917], ["Zr", 0.0209, 0.5255, 0.584], ["La", 0.9499, 0.5843, 0.7195], ["O", 0.3765, 0.4206, 0.7033], ["La", 0.8597, 0.2424, 0.5655], ["O", 0.1162, 0.1204, 0.4561], ["Zr", 0.2238, 0.0754, 0.7923], ["La", 0.7077, 0.9637, 0.5271], ["O", 0.6289, 0.6278, 0.4484], ["Zr", 0.2907, 0.8821, 0.8667], ["La", 0.3145, 0.7986, 0.5543]]}, "definitions": "The barrier for holes is the channel's valence edge less the insulator's, and that for electrons is the insulator's conduction edge less the channel's. By our own rule, the glass's valence edge passes over one filled level for every 20 anions, which in oxides usually puts it 0.2 to 0.7 eV under the highest, and with nitrogen can put it further. Its conduction edge passes over up to as many empty levels that are spread over fewer than ten atoms.", "run_times": ["r²SCAN and HSE06 on the channel's crystal in our DFT code (8 atoms): 26 s on 16 vCPUs (Intel Xeon).", "melt, quench and vibrations of the glass with PET-MAD, 6 runs (98 atoms): 708 to 824 s each on 4 vCPUs (Intel Xeon).", "r²SCAN relaxation of the glass in our DFT code, 6 runs (98 atoms): 171 to 575 s each on 16 vCPUs (AMD EPYC, Intel Xeon).", "levels of the glass in our DFT code, once with HSE06 and twice with dielectric-dependent PBE0, 6 runs (98 atoms): 228 to 655 s each on 16 vCPUs (AMD EPYC, Intel Xeon).", "melt and quench of the insulator on the channel with PET-MAD, 10 runs (216 atoms): 829 to 1,360 s each on 16 vCPUs (AMD EPYC, Intel Xeon).", "r²SCAN relaxation of the stack in our DFT code, 10 runs (216 atoms): 120 to 370 s each on 16 vCPUs (AMD EPYC, Intel Xeon)."]}